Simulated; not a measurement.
{"formula": "Na5Y4Si4O16F", "space_group": "I-4", "property": "Bader charges", "method": {"name": "r²SCAN, with Bader's analysis of the density", "program": "our DFT code", "known_error": "In our tests on over 100 crystals, our DFT code's and VASP's mean charges of an element differed by 0.01 e in the median, and by about 0.3 e at most, in perchlorates, where our DFT code's match a calculation with all the electrons."}, "notes": ["A Bader charge is not an oxidation state: in a salt it's usually smaller, and in an alloy it also counts how the atoms share the space.", "Our own script averages the atoms' charges, and gives any maximum of the density on a bond between two like atoms of a non-metal or metalloid to those atoms.", "The remaining notes are on the crystal's structure and ground state.", "The gap in r²SCAN is typically 20 to 30% too narrow, by our tests."], "values": {"mean_charges_e": {"Na": 0.89, "Y": 2.29, "Si": 3.3, "O": -1.62, "F": -0.85}, "mean_basin_volumes_Å3": {"Na": 8.5, "Y": 11.9, "Si": 2.7, "O": 15.5, "F": 11.9}}, "structure": {"cell": {"a": 11.556, "c": 5.401}, "sites": [["Na", "2a", 0, 0, 0], ["Na", "8g", 0.0891, 0.3946, 0.489], ["Y", "8g", 0.1154, 0.8177, 0.476], ["Si", "8g", 0.1037, 0.2471, 0.9887], ["O", "8g", 0.0338, 0.2076, 0.741], ["O", "8g", 0.0486, 0.1853, 0.2316], ["O", "8g", 0.1093, 0.3873, 0.0183], ["O", "8g", 0.2036, 0.7638, 0.0667], ["F", "2b", 0, 0, 0.5]], "relaxed_in": "r²SCAN", "starting_structure": "a calculated one from the Materials Project"}, "ground_state": {"method": "r²SCAN", "program": "our DFT code", "energy_above_hull_meV_per_atom": 3, "magnetic_order": "none"}, "run_times": {"this_property": ["Our DFT code, r²SCAN single point with Bader charges (30 atoms, 160 k-points): 17 s on 16 vCPUs (AMD EPYC)."]}}